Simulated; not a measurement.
{"formula": "V3MoRh2", "space_group": "Cmmm", "property": "plasma frequency and Fermi velocity", "method": {"name": "r²SCAN", "program": "The DFT code and BoltzTraP2 26.3.1", "known_error": "In our tests on 28 metals, its plasma frequencies missed the measured ones by 13% in the median and were mostly too high, most of all in the magnets Fe and FeSn, at 1.7 and 2.6 times the measured."}, "notes": ["BoltzTraP2 interpolated the bands from 10560 irreducible k-points. The sums over the Fermi surface are at 300 K, without spin–orbit coupling. The plasma frequency is Drude's, unscreened. All electrons are taken to have one mean free path λ, which isn't calculated. Correlations that make electrons heavier are left out.", "These are the figures of the magnetic order that is given, and can change much with that order.", "The remaining notes are on the crystal's structure and ground state.", "r²SCAN can give a metal moments that are too large, or that the real one lacks, and can choose the wrong order."], "values": {"plasma_frequency_eV": 3.31, "rms_fermi_velocity_1e5_m_per_s": 2.23, "resistivity_times_mean_free_path_1e-16_ohm_m2": 12.1, "lowest_plasma_frequency_eV": 3.22, "highest_plasma_frequency_eV": 3.48, "resistivity_times_mean_free_path_along_best_axis_1e-16_ohm_m2": 11.1, "resistivity_times_mean_free_path_along_worst_axis_1e-16_ohm_m2": 13.3, "spin_polarisation_of_current_percent": 2}, "structure": {"cell": {"a": 4.286, "b": 12.869, "c": 6.072}, "sites": [["V", "4k", 0, 0, 0.2484], ["V", "8n", 0, 0.3316, 0.2437], ["Mo", "4i", 0, 0.1645, 0], ["Rh", "2b", 0.5, 0, 0], ["Rh", "2c", 0.5, 0, 0.5], ["Rh", "4j", 0, 0.1682, 0.5]], "relaxed_in": "r²SCAN", "starting_structure": "a calculated one from the Alexandria database"}, "ground_state": {"method": "r²SCAN", "program": "dft", "energy_above_hull_meV_per_atom": 81, "magnetic_order": "ferromagnetic"}, "notes_on_the_results": {"notes": ["The plasma frequency is 3.48 eV along a, 3.24 along c and 3.22 along b, with a root mean square of 3.31.", "The resistivity times λ is 11.1 × 10⁻¹⁶ Ω m² along a, 12.2 along c and 13.3 along b, with a harmonic mean of 12.1.", "The mean plasma frequency is 2.37 eV for the majority spin and 2.31 eV for the minority spin, which add in squares. In these sums the two spins have 1.04 and 0.14 states per eV and atom, with root-mean-square velocities of 1.70 and 4.56 × 10⁵ m/s. With one relaxation time, the current's spin polarisation is 2%, in favour of the majority spin."]}, "run_times": {"this_property": ["r²SCAN single point with band energies, 47 runs (12 atoms, 560 k-points, spin-polarised): from 19 s (bands at 88 k-points) to 87 s (bands at 429 k-points) on 16 vCPUs, summing to 26 min.", "BoltzTraP2, band interpolation and Boltzmann transport, 4 runs (12 atoms, 22 bands): from 7 s (516 irreducible k-points) to 17 s (1,368 irreducible k-points) on 4 vCPUs (AMD EPYC), summing to 40 s.", "BoltzTraP2, band interpolation and Boltzmann transport, 2 runs (12 atoms, 22 bands): 75 s (3,860 irreducible k-points) and 12 min (10,560 irreducible k-points) on 32 vCPUs (AMD EPYC).", "Together these used 14 vCPU-hours."]}}